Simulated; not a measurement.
{"formula": "AgCu2TeSe", "space_group": "P2_1/m", "property": "band gap", "method": {"name": "HSE06, without phonons or spin–orbit coupling, but for the values that name the coupling", "program": "dft", "known_error": "In our tests HSE06 closed several narrow gaps, of up to 0.3 eV, and an optical one of 0.75 eV. A zero can also be false where the real crystal has a lower symmetry."}, "notes": ["The calculation keeps the crystal's symmetry, so it could miss a gap that needs orbitals or charges to order, or atoms to pair."], "values": {"band_gap_eV": 0.0, "band_gap_with_spin_orbit_eV": 0.0}, "structure": {"cell": {"a": 6.617, "b": 4.021, "c": 7.862, "beta": 90.34}, "sites": [["Ag", "2e", 0.1983, 0.25, 0.1285], ["Cu", "2e", 0.4858, 0.25, 0.3835], ["Cu", "2e", 0.5065, 0.25, 0.8735], ["Te", "2e", 0.7623, 0.25, 0.1465], ["Se", "2e", 0.7321, 0.25, 0.6163]], "relaxed_in": "r²SCAN", "starting_structure": "a calculated one from the Alexandria database"}, "ground_state": {"method": "r²SCAN", "program": "dft", "energy_above_hull_meV_per_atom": 44, "band_gap_eV": 0.0, "band_gap_with_spin_orbit_eV": 0.0, "magnetic_order": "none"}, "notes_on_the_results": {"notes": ["When HSE06 is made self-consistent with spin–orbit coupling, there is still no gap."]}, "run_times": {"this_property": ["HSE06 single point with band energies (10 atoms, 72 k-points, bands at 8 k-points): 38 s on 16 vCPUs (AMD EPYC).", "HSE06 single point (10 atoms, 72 k-points): 26 s on 16 vCPUs (AMD EPYC).", "r²SCAN+SOC single point with band energies (10 atoms, 140 k-points, with a search for the band edges over many further k-points): 26 s on 16 vCPUs (AMD EPYC).", "HSE06+SOC single point with band energies (10 atoms, 72 k-points, bands at 2 k-points): 3.0 min on 32 vCPUs (AMD EPYC).", "Together these used 2.0 vCPU-hours."]}}